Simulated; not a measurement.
{"formula": "La2MnCuN", "space_group": "P4/mmm", "property": "magnetic ground state among collinear orders", "method": {"name": "r²SCAN", "program": "dft", "known_error": "On metals of V to Ni other than oxides and halides in our tests, it told rightly whether a magnet has a net moment or is an antiferromagnet in 82 of 96, made strong magnets' net moments 14% too large on average, and gave moments to 13 of 22 that have no magnetic order. Its competing phases and elements may have used any of our builds. Put on one zero, their energies agreed within 0.13 meV per atom in nine of ten, but about one magnetic run in fifty ended in another state."}, "notes": ["The moments are spins alone, and a site's is that within a sphere whose radius is about 0.4 of its atom's shortest bond.", "Plain r²SCAN's moments in the antiferromagnetic metals that we tested were about right where the measured ones are large, but 1 to 2 μB too high where those are about 2 μB or less. Plain r²SCAN also gives moments, small or large, to many metals that have no magnetic order."], "caution": "Some of these results are doubtful; see the notes after them.", "structure": {"cell": {"a": 5.235, "c": 3.777}, "sites": [["La", "2e", 0, 0.5, 0.5], ["Mn", "1a", 0, 0, 0], ["Cu", "1c", 0.5, 0.5, 0], ["N", "1b", 0, 0, 0.5]], "relaxed_in": "r²SCAN", "starting_structure": "a calculated one from the Alexandria database"}, "values": {"magnetic_order": "antiferromagnetic", "kind_of_order_is_decided_in_this_method": true, "net_moment_μB_per_formula_unit": 0.0, "site_moments_μB": {"Mn": [2.81, -2.81], "Cu": [0.04, -0.04]}, "list_of_orders": [{"order": "the ground state's order (spins opposed in all of the Mn–Mn pairs at 3.85 Å, none at 5.23 Å and none at 7.40 Å)", "energy_meV_per_magnetic_atom": -215}, {"order": "spins opposed in all of the Mn–Mn pairs at 3.85 Å, 1/4 at 5.23 Å and half at 7.40 Å", "energy_meV_per_magnetic_atom": -203}, {"order": "spins opposed in all of the Mn–Mn pairs at 3.85 Å, all at 5.23 Å and none at 7.40 Å", "energy_meV_per_magnetic_atom": -195}, {"order": "spins opposed in all of the Mn–Mn pairs at 3.85 Å, 3/4 at 5.23 Å and half at 7.40 Å", "energy_meV_per_magnetic_atom": -193}, {"order": "parallel spins", "energy_meV_per_magnetic_atom": 0}]}, "ground_state": {"method": "r²SCAN", "program": "dft", "energy_above_hull_meV_per_atom": 50}, "notes_on_the_results": {"notes": ["By their coarse meshes of k-points, the list's energies can be several meV off.", "Spins are opposed in all of the Mn–Mn pairs at 3.78 Å and in none at 5.23 Å. The spins form alternating (001) layers, 3.8 Å apart. The pairs that N bridges at over 140° are Mn–N–Mn at 3.78 Å (180°), all opposed.", "This is the lowest state found from nine collinear starts. The list's distances and energies, per Mn, are from rougher runs with fewer k-points, on the structure relaxed from parallel spins. With the two compared states relaxed and with the full k-points, this state lies 234 meV per Mn below parallel spins. The list leaves out further states, from −192 up."]}}